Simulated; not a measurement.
{"formula": "Ag3CrCl2F6", "space_group": "C2/m", "property": "Bader charges", "method": {"name": "r²SCAN+U (U = 1 eV on Cr), with Bader's analysis of the density", "program": "our DFT code", "known_error": "In our tests on over 100 crystals, our DFT code's and VASP's mean charges of an element differed by 0.01 e in the median, and by about 0.3 e at most, in perchlorates, where our DFT code's match a calculation with all the electrons."}, "notes": ["Sites are numbered by element in the order of the structure's list, and are given only where an element's atoms differ by 0.05 e or more.", "A Bader charge is not an oxidation state: in a salt it's usually smaller, and in an alloy it also counts how the atoms share the space.", "Our own script averages the atoms' charges, and gives any maximum of the density on a bond between two like atoms of a non-metal or metalloid to those atoms.", "Electrons between the atoms, as in an electride, count as an atom's unless the density has a maximum there.", "The remaining notes are on the crystal's structure and ground state.", "r²SCAN+U can choose the wrong magnetic order, or give one to a crystal that really has none."], "caution": "The crystal's structure or ground state is in some doubt; see the notes after the results.", "values": {"mean_charges_e": {"Ag": 0.9, "Cr": 2.21, "Cl": -0.41, "F": -0.68}, "charges_of_unlike_sites_e": {"Ag1": 0.95, "Ag2": 0.88}, "mean_basin_volumes_Å3": {"Ag": 17.4, "Cr": 6.8, "Cl": 24.2, "F": 13.7}}, "structure": {"cell": {"a": 12.359, "b": 6.329, "c": 4.849, "beta": 91.97}, "sites": [["Ag", "2a", 0, 0, 0], ["Ag", "4f", 0.25, 0.25, 0.5], ["Cr", "2d", 0, 0.5, 0.5], ["Cl", "4i", 0.1882, 0, 0.845], ["F", "4i", 0.3771, 0, 0.2766], ["F", "8j", 0.0667, 0.2867, 0.2977]], "relaxed_in": "r²SCAN+U (U = 1 eV on Cr)", "starting_structure": "a calculated one from the Alexandria database"}, "ground_state": {"method": "r²SCAN+U", "program": "our DFT code", "energy_above_hull_meV_per_atom": 18, "magnetic_order": "ferrimagnetic"}, "notes_on_the_results": {"notes": ["The remaining notes are on the crystal's structure and ground state.", "The crystal comes out as a metal with its U, which suits insulators: a U favours moments, and an order of charges or orbitals that would open a gap can be missed."]}, "run_times": {"this_property": ["Our DFT code, r²SCAN+U single point with Bader charges (12 atoms, 480 k-points, spin-polarised): 75 s on 16 vCPUs (Intel Xeon)."]}}